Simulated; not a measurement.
{"formula": "SbO(AsO4)", "space_group": "C2/c", "property": "dielectric response", "method": {"name": "r²SCAN perturbation theory, at 0 K", "program": "dft", "known_error": "In our tests against measurements, in r²SCAN, electronic permittivities of main-group and closed-shell compounds were typically 4% too high (65 crystals), and static ones under 20 were 4% off (85, mostly measured at room temperature)."}, "notes": ["The indices and the reflectance, at normal incidence, hold well below the gap and above the vibrations, and the polarisability is by Clausius and Mossotti's relation. A single permittivity is a mean over directions, and the single index and the reflectance follow from the mean electronic permittivity. The principal indices are listed lowest first, and the birefringence is their spread.", "Tensors have x along a and y in the plane of a and b, and a Born tensor is that of the atom at its site's listed position, with a row for each direction of the field. An element's sites are numbered in the structure's order.", "The listed frequencies are harmonic, at Γ and transverse, with each degenerate set given once. Stability away from Γ wasn't calculated.", "The values leave out spin–orbit coupling.", "The remaining notes are on the crystal's structure and ground state.", "The gap in r²SCAN is typically 20 to 30% too narrow, by our tests."], "values": {"static_permittivity": 7.97, "electronic_permittivity": 3.34, "ionic_permittivity": 4.63, "refractive_index": 1.83, "principal_refractive_indices": [1.782, 1.819, 1.88], "birefringence": 0.098, "reflectance_below_the_gap": 0.086, "electronic_polarisability_Å3_per_formula_unit": 9.83, "static_permittivity_tensor": [[7.29, 0, 1.22], [0, 8.02, 0], [1.22, 0, 8.61]], "electronic_permittivity_tensor": [[3.2, 0, 0.09], [0, 3.31, 0], [0.09, 0, 3.51]], "born_charges_e": [{"site": "Sb", "mean": 5.07, "tensor": [[4.86, -0.91, -0.62], [-1.24, 4.87, 0.67], [0.62, -0.05, 5.5]]}, {"site": "As", "mean": 3.75, "tensor": [[3.54, 0, 1.28], [0, 4.0, 0], [-0.25, 0, 3.71]]}, {"site": "O1", "mean": -1.8, "tensor": [[-1.51, 0, 0.73], [0, -1.23, 0], [0.56, 0, -2.67]]}, {"site": "O2", "mean": -1.68, "tensor": [[-1.2, 0.31, 0.17], [0.41, -2.26, -0.75], [0.32, -0.73, -1.58]]}, {"site": "O3", "mean": -1.83, "tensor": [[-2.24, -0.77, -0.87], [-0.78, -1.56, -0.55], [-0.79, -0.49, -1.69]]}], "infrared_active_frequencies_cm-1": [120, 133, 187, 201, 223, 232, 247, 269, 277, 305, 328, 432, 446, 466, 509, 531, 801, 824, 827, 859, 905], "permittivity_that_each_adds": [0.15, 0.1, 0.04, 0.67, 0.59, 0.21, 0.08, 0.92, 0.38, 0.08, 0.09, 0.15, 0.03, 0.19, 0.02, 0.1, 0.29, 0.26, 0.13, 0.16, 0.0], "other_optical_frequencies_cm-1": [73, 132, 149, 206, 244, 286, 309, 312, 401, 430, 441, 485, 514, 723, 803, 804, 909, 938], "highest_polar_longitudinal_frequency_cm-1": 962}, "structure": {"cell": {"a": 6.75, "b": 8.569, "c": 7.14, "beta": 114.5}, "sites": [["Sb", "4a", 0, 0, 0], ["As", "4e", 0, 0.3209, 0.25], ["O", "4e", 0, 0.9178, 0.25], ["O", "8f", 0.1112, 0.2089, 0.1239], ["O", "8f", 0.1908, 0.4342, 0.4252]], "relaxed_in": "r²SCAN", "starting_structure": "a calculated one from the Open Quantum Materials Database"}, "ground_state": {"method": "r²SCAN", "program": "dft", "energy_above_hull_meV_per_atom": 9, "magnetic_order": "none"}, "notes_on_the_results": {"notes": ["Of the 4.63 that the ions add to the mean permittivity, 0.92 comes from the vibration at 269 cm⁻¹ (kinetic energy 70% O, 19% As and 10% Sb), 0.67 from that at 201 cm⁻¹ (58% O and 39% Sb) and 0.59 from that at 223 cm⁻¹ (70% O and 30% Sb). The lowest vibration that adds 0.1 or more is at 120 cm⁻¹ (55% Sb, 33% O and 11% As), and adds 0.15. The polar vibrations' mean frequency, weighted by what each adds and taken over inverse squares, is 251 cm⁻¹.", "The lowest optical vibration's kinetic energy is 78% O and 22% As, and the highest one's 90% O and 10% As.", "The structure's symmetry forbids piezoelectricity.", "The remaining notes are on the crystal's structure and ground state.", "The crystal lies 9 meV per atom above another structure of this formula, one from the Materials Project in space group P2_12_12_1."]}, "run_times": {"this_property": ["r²SCAN DFPT Γ-point phonons, permittivity and Born charges with their ground state (14 atoms, 100 k-points, further k-points of its own for the field's response): 31 s on 16 vCPUs (AMD EPYC)."]}}